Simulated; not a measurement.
{"formula": "TiAg3Zn4", "space_group": "P4/mmm", "property": "relaxed structure and formation energy", "method": {"name": "r²SCAN", "program": "dft", "known_error": "On alloys and other crystals with few anions or none in our tests, it missed measured formation enthalpies by 0.05 eV per atom and volumes by 1.5% on average. Its competing phases and elements may have used any of our builds. Put on one zero, their energies agreed within 0.13 meV per atom in nine of ten, but about one magnetic run in fifty ended in another state."}, "notes": ["A learned potential took the relaxation's first steps, and DFT finished it. No distortion of lower symmetry was looked for, except any that an order of spins or orbitals brings, so the crystal may be unstable against one.", "The hull is built from a list of measured and predicted phases of these elements, in the same method. Most of those were relaxed by a learned potential and then loosely by DFT, which in a few left the potential's cell as it was.", "In our tests the cohesive energies of 22 transition metals missed by 0.4 eV per atom on average, and a compound carries its elements' errors in proportion.", "The states at the Fermi level are averaged over about 0.1 eV.", "A label such as Ag1 counts that element's sites, in the structure's order.", "The formation energy is relative to ω-Ti (lower in r²SCAN than its usual form), fcc Ag and hcp Zn.", "Our list of phases has no other structure of this formula, so none was compared.", "r²SCAN can give a metal moments that are too large, or that the real one lacks, and can choose the wrong order."], "caution": "Some of these results are doubtful; see the notes after them.", "structure": {"cell": {"a": 2.891, "c": 14.856}, "sites": [["Ti", "1a", 0, 0, 0], ["Ag", "1b", 0, 0, 0.5], ["Ag", "2g", 0, 0, 0.25], ["Zn", "2h", 0.5, 0.5, 0.1259], ["Zn", "2h", 0.5, 0.5, 0.3741]], "relaxed_in": "r²SCAN", "before_relaxation": {"source": "a calculated one from the Alexandria database", "space_group": "P4/mmm", "cell": {"a": 2.934, "c": 14.913}, "sites": [["Ti", "1a", 0, 0, 0], ["Ag", "1b", 0, 0, 0.5], ["Ag", "2g", 0, 0, 0.248], ["Zn", "2h", 0.5, 0.5, 0.1232], ["Zn", "2h", 0.5, 0.5, 0.3733]]}}, "values": {"formation_energy_eV_per_atom": -0.093, "energy_above_hull_meV_per_atom": 43, "cohesive_energy_eV_per_atom": 2.49, "band_gap_eV": 0.0, "states_at_fermi_level_per_eV_per_atom": 0.32, "unenhanced_sommerfeld_coefficient_mJ_per_K2_per_mol_of_atoms": 0.76, "density_g_per_cm3": 8.47, "volume_Å3_per_atom": 15.52, "magnetic_order": "antiferromagnetic", "kind_of_order_is_decided_in_this_method": false, "net_moment_μB_per_formula_unit": 0.0, "dimensions_of_bonding": 3, "is_polar": false, "nearest_neighbours_Å": {"Ag–Zn": 2.75, "Ti–Zn": 2.77}, "neighbours": {"Ti": "8 Zn at 2.77 Å and 4 Ti at 2.89 Å [cuboctahedron]", "Ag1": "8 Zn at 2.77 Å and 4 Ag at 2.89 Å [cuboctahedron]", "Ag2": "8 Zn at 2.75 Å and 4 Ag at 2.89 Å [cuboctahedron]", "Zn1": "4 Ag at 2.75 Å, 4 Ti at 2.77 Å and 4 Zn at 2.89 Å [cuboctahedron]", "Zn2": "8 Ag (4 at 2.75 and 4 at 2.77 Å) and 4 Zn at 2.89 Å [cuboctahedron]"}, "shortest_distances_of_other_pairs_Å": {"Ti–Ag": 3.71}, "lowest_mixture_of_other_formulas": [{"formula": "Ag2Zn", "space_group": "P-62m", "share_of_atoms": 0.422, "formation_energy_eV_per_atom": -0.038, "structure_is_from": "Alexandria"}, {"formula": "TiZn2", "space_group": "P6_3/mmc", "share_of_atoms": 0.375, "formation_energy_eV_per_atom": -0.29, "structure_is_from": "the Materials Project"}, {"formula": "Ag6Zn7", "space_group": "R-3m", "share_of_atoms": 0.203, "formation_energy_eV_per_atom": -0.052, "structure_is_from": "Alexandria"}], "energy_above_that_mixture_meV_per_atom": 43}, "notes_on_the_results": {"notes": ["The magnetic order is undecided, since the lowest states are too close to rank with confidence."]}, "run_times": {"relaxation_and_ground_state": ["The learned potential PET-MAD, first guess at the structure, which DFT may not use (8 atoms): 12 s on 4 vCPUs (Intel Xeon).", "r²SCAN single point, 8 runs: from 7 s (8 atoms, 288 k-points, light settings) to 34 s (8 atoms, 864 k-points, spin-polarised) on 4 vCPUs (AMD EPYC), summing to 2.5 min.", "r²SCAN single point, 8 runs (spin-polarised): from 12 s (16 atoms, 144 k-points, light settings) to 2.0 min (32 atoms, 256 k-points) on 16 vCPUs (AMD EPYC), summing to 4.8 min.", "r²SCAN relaxation, 2 runs (spin-polarised): 17 s (8 atoms, 324 k-points, 6 steps) and 2.9 min (32 atoms, 96 k-points, 5 steps) on 16 vCPUs.", "r²SCAN single point with band energies (16 atoms, 512 k-points, bands at 126 k-points, spin-polarised): 35 s on 16 vCPUs (AMD EPYC).", "Together these used 2.5 vCPU-hours."]}}